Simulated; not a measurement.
{"material": "amorphous SiO₂/largely crystalline HfO₂ with an oxide layer of 75% Ga and 25% Ba", "family": "dipole layers between amorphous silica and largely crystalline hafnia", "design": {"dopant": "Ga", "codopant": "Ba", "share": 25}, "added_cations_1e14_per_cm2": {"Ba": 1.81, "Ga": 5.44}, "method": "Learned potentials made this structure. NEP89 quenched the two films, and PET-MAD relaxed them, and then, with every mass set to 25 u, melted the middle of the stack at 5000 K, held it at 3200 K for 4.5 ps, cooled it to 1400 K in 9 ps and then to 100 K, and relaxed it. r²SCAN at 500 eV (PAW, Γ point, dipole correction) then relaxed it for up to 12 steps, towards 0.12 eV/Å. Atoms tagged 0 stayed where the potentials put them, and those tagged 2 moved as one body. The undoped stacks' and crystalline oxides' values were calculated beforehand in the DFT code, with the same PAW files. A threshold shift is the vacuum step of a blank, which is the same stack with a layer of HfO₂, less this stack's.", "check_against_measurements": "This method missed its check: for six elements, differences between mean shifts were 0.32 V off, where 0.25 was allowed and predicting no change gives 0.44. That supports a large change's direction, and not its size. The other quantities are unchecked. No measured shift was compared for Ba. No measured shift was compared for Ga.", "limits": "There is no silicon channel, gate metal or fixed charge, and the layer was put at the interface by hand. The potentials have no explicit long-range electrostatics. PET-MAD's energies favour large dipoles more than r²SCAN's do, so it probably exaggerates differences between layers. The slab's free faces can set its gap. The melt's height is fixed by an assumed volume for each oxide, which the added thickness mostly repeats.", "note": "This is one small glass. Its step scatters from glass to glass by 0.6 to 1.2 V, depending on the layer, so only the mean of many is a prediction. A state's shares are as the DFT code divides it among the atoms, and another division would give other shares.", "zero_of_the_shifts": "The blank only adds HfO₂ to HfO₂, which should shift nothing, yet its vacuum step lies 0.26 ± 0.05 V from that of the stack with no layer, for an unknown cause. So the zero of these shifts is unsure by about that much, and those from the blank were mostly more negative than the measured ones.", "threshold_shift_of_all_cells_V": {"mean": -0.39, "standard_error": 0.079, "cells": 128, "mean_from_the_stack_with_no_layer": -0.126}, "r2SCAN": {"vacuum_step_hafnia_less_silica_eV": 2.091, "slab_gap_eV": 2.116, "highest_filled_state_shares": {"O": 0.95, "Si": 0.0, "Hf": 0.05, "Ga": 0.0, "Ba": 0.0}, "lowest_empty_state_shares": {"O": 0.71, "Si": 0.26, "Hf": 0.0, "Ga": 0.01, "Ba": 0.02}, "threshold_shift_V": -2.839, "largest_force_left_eV_per_angstrom": 0.05, "dopants": {"Ba": {"effective_coordination_number": 6.95, "oxygen_bond_angstrom": 2.691, "share_of_its_oxygens_on_Si": 0.94, "share_of_its_oxygens_on_Hf": 0.12}, "Ga": {"effective_coordination_number": 4.1, "oxygen_bond_angstrom": 1.866, "share_of_its_oxygens_on_Si": 0.45, "share_of_its_oxygens_on_Hf": 0.59}}, "Si_O_Si_bridges": 42, "oxygens_on_one_Si": 12, "O_O_bonds": 0}, "structure_from_the_learned_potentials": {"cell_angstrom": [10.5, 10.5, 29.0], "elements": "O Si Si O Si Si O O O O O O O O Si Si O Si O O Si O Si O O O O O O O O O Si Si Si Si O Si O O O O O O O O O Si Si Si O O Si O Si Si Si O O Si O Si O O O O O O O O Si O O O O Hf O Hf Hf O O Hf O O Hf O O O O O O O O O Hf O O O O Hf Hf O Hf Hf Hf O O Hf O Hf O O Hf Hf Hf O Hf O Hf Hf O Hf O O O O O O O O O O O O Hf O O Hf O O Hf Hf O O O O Ga O Ga Ba Ga O Ga Ga Ga O Ba O O O O O O", "tags": "0011110101001001111010101000011110000011100111111000010001011110000010012121122121112112222211121212122112222122222112121111111221211112222112121111111111111111111", "positions_angstrom": [[3.792, 8.636, 7.883], [7.759, 6.128, 6.15], [9.66, 1.174, 9.696], [5.541, 6.208, 12.159], [0.057, 8.713, 9.227], [1.497, 7.58, 11.861], [2.529, 9.743, 5.954], [3.995, 5.482, 10.084], [0.84, 8.974, 7.757], [9.651, 7.336, 9.201], [9.82, 1.981, 8.286], [0.315, 0.647, 6.266], [1.056, 8.383, 10.462], [5.934, 2.507, 5.86], [5.158, 8.145, 8.624], [5.089, 9.6, 14.298], [0.126, 3.4, 12.308], [3.198, 1.072, 9.305], [5.173, 9.749, 12.606], [5.305, 6.587, 8.242], [0.218, 8.459, 14.55], [7.894, 6.068, 7.761], [3.035, 2.449, 11.952], [7.062, 10.428, 5.814], [6.384, 3.136, 9.792], [6.581, 5.103, 5.702], [7.075, 1.338, 8.012], [5.059, 8.904, 5.576], [7.426, 7.683, 5.741], [5.07, 8.039, 10.234], [0.892, 6.08, 11.974], [8.511, 2.076, 10.476], [7.763, 3.582, 10.568], [0.003, 4.905, 6.289], [1.467, 10.311, 7.039], [2.9, 5.617, 6.083], [6.392, 8.9, 7.882], [5.436, 4.038, 6.167], [6.099, 0.545, 10.492], [2.745, 3.967, 12.284], [0.363, 1.315, 10.754], [0.161, 3.307, 6.136], [8.515, 2.015, 5.963], [7.372, 3.916, 12.073], [1.01, 8.45, 13.112], [1.939, 1.504, 12.709], [2.824, 2.359, 10.246], [0.374, 1.806, 12.348], [6.078, 1.628, 9.239], [7.073, 1.446, 6.393], [10.377, 5.223, 7.888], [4.625, 1.343, 8.591], [3.629, 8.592, 6.247], [8.726, 4.754, 9.867], [6.535, 8.962, 6.243], [9.963, 1.967, 6.666], [4.356, 5.309, 8.507], [4.465, 1.686, 12.102], [9.2, 5.596, 5.568], [4.753, 0.204, 11.414], [3.504, 10.387, 10.401], [4.468, 6.762, 11.147], [9.588, 10.05, 9.431], [1.372, 5.433, 5.615], [4.016, 4.548, 5.496], [2.956, 5.472, 7.708], [5.168, 4.098, 7.782], [2.117, 0.875, 8.112], [0.583, 9.993, 15.152], [3.246, 7.139, 5.675], [9.157, 5.873, 8.741], [3.565, 9.543, 14.744], [4.502, 7.441, 23.504], [10.468, 4.728, 17.179], [1.004, 10.255, 23.459], [6.108, 10.153, 19.324], [10.128, 9.498, 17.662], [1.004, 3.635, 21.969], [4.504, 8.887, 21.982], [1.453, 0.862, 17.864], [6.256, 5.05, 21.488], [2.93, 4.974, 19.313], [8.282, 10.416, 19.186], [9.13, 8.325, 14.313], [4.503, 3.634, 21.971], [10.349, 2.529, 15.802], [4.442, 9.162, 19.858], [6.255, 10.3, 21.498], [1.003, 5.001, 23.444], [8.001, 10.254, 23.459], [8.006, 5.002, 23.444], [2.754, 5.049, 21.488], [7.852, 3.653, 19.882], [6.253, 9.999, 17.264], [2.387, 10.358, 16.172], [8.001, 2.197, 23.5], [1.126, 9.244, 19.88], [8.001, 7.442, 23.503], [4.998, 3.863, 14.123], [6.252, 6.297, 23.074], [8.23, 9.269, 17.422], [4.501, 2.195, 23.502], [1.004, 8.888, 21.984], [9.569, 4.458, 19.197], [6.508, 1.359, 16.469], [2.754, 2.52, 21.687], [9.754, 7.774, 21.693], [8.003, 8.888, 21.983], [9.752, 10.301, 21.503], [7.199, 6.482, 18.317], [6.252, 7.774, 21.691], [2.752, 10.301, 21.5], [9.752, 6.295, 23.074], [9.752, 1.053, 23.083], [2.753, 6.296, 23.074], [3.096, 9.242, 17.484], [10.343, 0.203, 19.191], [1.003, 2.197, 23.499], [1.07, 2.747, 17.445], [6.252, 1.049, 23.081], [8.908, 6.278, 19.217], [8.773, 4.18, 15.712], [7.434, 5.567, 14.522], [2.722, 4.082, 17.451], [1.109, 4.072, 19.65], [2.638, 6.807, 18.996], [7.667, 2.64, 15.237], [9.752, 2.522, 21.689], [4.507, 10.253, 23.456], [10.018, 2.298, 18.659], [4.504, 5.0, 23.445], [5.481, 5.514, 18.46], [6.168, 1.566, 18.604], [7.869, 4.49, 17.499], [3.783, 3.574, 15.669], [9.754, 5.049, 21.487], [6.251, 2.521, 21.688], [8.002, 3.636, 21.97], [2.754, 7.775, 21.692], [4.396, 3.611, 19.863], [6.088, 3.598, 18.81], [2.753, 1.052, 23.082], [7.039, 8.322, 19.026], [1.003, 7.441, 23.503], [7.875, 7.382, 16.641], [2.226, 4.842, 14.891], [6.202, 4.906, 13.276], [8.312, 0.28, 15.987], [7.606, 7.399, 14.793], [1.313, 4.456, 10.066], [1.122, 4.686, 13.302], [9.806, 1.047, 13.282], [2.746, 8.624, 19.146], [0.886, 5.714, 15.875], [9.825, 0.898, 15.17], [10.182, 5.114, 14.525], [7.236, 1.419, 13.021], [2.777, 1.885, 15.825], [5.635, 0.57, 14.845], [3.113, 7.381, 11.77], [6.107, 8.395, 14.562], [0.899, 7.492, 15.644], [5.379, 3.099, 16.828]]}, "structure_after_r2SCAN": {"cell_angstrom": [10.5, 10.5, 29.0], "elements": "O Si Si O Si Si O O O O O O O O Si Si O Si O O Si O Si O O O O O O O O O Si Si Si Si O Si O O O O O O O O O Si Si Si O O Si O Si Si Si O O Si O Si O O O O O O O O Si O O O O Hf O Hf Hf O O Hf O O Hf O O O O O O O O O Hf O O O O Hf Hf O Hf Hf Hf O O Hf O Hf O O Hf Hf Hf O Hf O Hf Hf O Hf O O O O O O O O O O O O Hf O O Hf O O Hf Hf O O O O Ga O Ga Ba Ga O Ga Ga Ga O Ba O O O O O O", "tags": "0011110101001001111010101000011110000011100111111000010001011110000010012121122121112112222211121212122112222122222112121111111221211112222112121111111111111111111", "positions_angstrom": [[3.792, 8.636, 7.883], [7.759, 6.128, 6.15], [9.716, 1.179, 9.709], [5.686, 6.207, 12.076], [0.089, 8.701, 9.233], [1.616, 7.605, 11.817], [2.529, 9.743, 5.954], [4.021, 5.505, 10.077], [0.84, 8.974, 7.757], [9.651, 7.344, 9.188], [9.82, 1.981, 8.286], [0.315, 0.647, 6.266], [1.158, 8.342, 10.38], [5.934, 2.507, 5.86], [5.158, 8.145, 8.624], [5.25, 9.607, 14.295], [0.3, 3.459, 12.276], [3.206, 1.077, 9.32], [5.29, 9.779, 12.588], [5.305, 6.587, 8.242], [0.428, 8.576, 14.483], [7.894, 6.068, 7.761], [3.172, 2.506, 11.914], [7.062, 10.428, 5.814], [6.424, 3.124, 9.787], [6.581, 5.103, 5.702], [7.075, 1.338, 8.012], [5.059, 8.904, 5.576], [7.426, 7.683, 5.741], [5.129, 8.052, 10.221], [1.029, 6.107, 11.936], [8.557, 2.059, 10.466], [7.813, 3.561, 10.551], [0.003, 4.905, 6.289], [1.467, 10.311, 7.039], [2.9, 5.617, 6.083], [6.392, 8.9, 7.882], [5.436, 4.038, 6.167], [6.154, 0.504, 10.439], [2.904, 4.029, 12.222], [0.455, 1.377, 10.703], [0.161, 3.307, 6.136], [8.515, 2.015, 5.963], [7.502, 3.934, 12.047], [1.125, 8.545, 12.994], [2.079, 1.549, 12.648], [2.886, 2.404, 10.21], [0.517, 1.863, 12.306], [6.083, 1.62, 9.244], [7.073, 1.446, 6.393], [10.377, 5.223, 7.888], [4.625, 1.343, 8.591], [3.629, 8.592, 6.247], [8.752, 4.733, 9.828], [6.535, 8.962, 6.243], [9.963, 1.967, 6.666], [4.356, 5.309, 8.507], [4.592, 1.73, 12.02], [9.2, 5.596, 5.568], [4.827, 0.211, 11.406], [3.542, 10.404, 10.415], [4.556, 6.766, 11.144], [9.649, 10.052, 9.462], [1.372, 5.433, 5.615], [4.016, 4.548, 5.496], [2.956, 5.472, 7.708], [5.168, 4.098, 7.782], [2.117, 0.875, 8.112], [0.83, 10.11, 15.002], [3.246, 7.139, 5.675], [9.157, 5.873, 8.741], [3.721, 9.592, 14.706], [5.013, 7.47, 23.379], [10.798, 4.822, 17.124], [1.516, 10.285, 23.334], [6.578, 10.195, 19.25], [10.637, 9.672, 17.5], [1.515, 3.665, 21.844], [5.016, 8.916, 21.857], [1.92, 1.022, 17.895], [6.767, 5.08, 21.363], [3.521, 5.08, 19.187], [8.779, 10.495, 19.065], [9.334, 8.412, 14.304], [5.014, 3.664, 21.846], [10.668, 2.624, 15.77], [4.934, 9.173, 19.727], [6.767, 10.33, 21.373], [1.514, 5.03, 23.319], [8.512, 10.284, 23.334], [8.517, 5.031, 23.319], [3.265, 5.079, 21.363], [8.335, 3.752, 19.743], [6.692, 9.988, 17.212], [2.575, 10.416, 16.2], [8.512, 2.226, 23.375], [1.585, 9.299, 19.753], [8.512, 7.471, 23.378], [5.25, 3.857, 14.015], [6.764, 6.326, 22.949], [8.719, 9.326, 17.372], [5.013, 2.224, 23.377], [1.515, 8.918, 21.86], [10.084, 4.581, 19.208], [6.835, 1.348, 16.42], [3.265, 2.55, 21.562], [10.265, 7.804, 21.568], [8.515, 8.918, 21.858], [10.263, 10.33, 21.378], [7.537, 6.554, 18.307], [6.764, 7.803, 21.566], [3.264, 10.331, 21.375], [10.264, 6.325, 22.949], [10.263, 1.083, 22.958], [3.264, 6.326, 22.949], [3.51, 9.35, 17.4], [10.812, 0.298, 19.139], [1.515, 2.227, 23.374], [1.466, 2.886, 17.438], [6.764, 1.079, 22.956], [9.316, 6.35, 19.066], [9.059, 4.233, 15.666], [7.679, 5.644, 14.438], [3.135, 4.215, 17.336], [1.641, 4.117, 19.49], [3.067, 6.885, 18.873], [7.987, 2.665, 15.162], [10.264, 2.551, 21.564], [5.019, 10.282, 23.331], [10.43, 2.409, 18.617], [5.016, 5.03, 23.32], [5.782, 5.584, 18.487], [6.679, 1.612, 18.506], [8.064, 4.624, 17.33], [4.091, 3.582, 15.62], [10.265, 5.079, 21.362], [6.763, 2.551, 21.563], [8.513, 3.666, 21.845], [3.265, 7.805, 21.567], [4.875, 3.578, 19.747], [6.546, 3.631, 18.7], [3.264, 1.081, 22.957], [7.572, 8.406, 19.025], [1.515, 7.471, 23.378], [8.151, 7.456, 16.607], [2.482, 4.883, 14.822], [6.416, 4.98, 13.257], [8.637, 0.327, 15.929], [7.814, 7.468, 14.787], [1.341, 4.48, 10.076], [1.335, 4.732, 13.299], [9.944, 1.114, 13.218], [3.22, 8.689, 19.062], [1.186, 5.818, 15.817], [10.094, 1.03, 15.116], [10.432, 5.226, 14.484], [7.363, 1.449, 13.013], [3.057, 1.925, 15.738], [5.87, 0.545, 14.829], [3.23, 7.419, 11.772], [6.263, 8.379, 14.489], [1.172, 7.599, 15.527], [5.69, 3.086, 16.75]]}, "run_times": ["melt and quench of 2 cells with the learned potential PET-MAD, 64 runs (163 atoms): 2,168 to 7,586 s each on 4 vCPUs (AMD EPYC, Intel Xeon).", "r²SCAN relaxation, 128 runs (163 atoms): 116 to 710 s each on 16 vCPUs (AMD EPYC, Intel Xeon).", "HSE06 single point, 4 runs (163 atoms): 454 to 679 s each on 16 vCPUs (AMD EPYC)."]}